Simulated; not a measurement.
{"formula": "Pu2N2Te", "space_group": "I4/mmm", "property": "electric field gradients and quadrupole couplings", "method": {"name": "r²SCAN", "program": "dft", "known_error": "In our tests on 74 crystals, none a known magnet or with a U, 83 quadrupole couplings lay typically 10% from the measured ones, but small ones can be far off, and in four salts with nearly degenerate d orbitals Fe's Mössbauer splittings were mostly 1.6 to 3 times too large."}, "notes": ["The gradients are for atoms at rest. Vzz is the tensor's principal value of largest size. A coupling is the size of eQVzz/h, for the isotope's tabulated quadrupole moment Q (Stone, IAEA, INDC(NDS)-0833, 2021).", "Spin–orbit coupling is left out, which can move the gradients at and beside Pu and Te. In our tests it moved some heavy elements' by next to nothing, and Bi's in Bi₂Se₃ by over half.", "The gradients are those of the magnetic state, whose order, uneven filling of the orbitals or slight distortion can give a site a gradient or an asymmetry that the structure's symmetry forbids. Where it makes a site's atoms differ, the largest is given. An NQR line leaves out the hyperfine field of that order, which would split it.", "The remaining notes are on the crystal's structure and ground state.", "A partly filled 5f shell has several states in r²SCAN, and a calculation can end in one that is up to 0.1 eV per atom above the lowest, with another gap and another ranking of the magnetic orders. In our tests, r²SCAN's volumes for metals with moments on plutonium ran from 6% too small to 10% too large.", "The ground state's moments on plutonium are the spins alone, without the orbital moments that spin–orbit coupling brings. The real moments on plutonium, and their order, may be quite different, and in many such metals they vanish.", "DFT can miss strong correlation in the 5f bands of plutonium, so the real states at the Fermi level may be quite different.", "r²SCAN can give a metal moments that are too large, or that the real one lacks, and can choose the wrong order."], "caution": "Some of these results are doubtful; see the notes after them.", "structure": {"cell": {"a": 3.92, "c": 12.647}, "sites": [["Pu", "4e", 0, 0, 0.3371], ["N", "4d", 0, 0.5, 0.25], ["Te", "2a", 0, 0, 0]], "relaxed_in": "r²SCAN", "starting_structure": "a guess, made by putting other elements into another crystal's structure, and relaxing or resizing it with learned potentials"}, "values": {"sites": {"Pu": {"Vzz_1e21_V_per_m2": null}, "N": {"Vzz_1e21_V_per_m2": -0.8, "asymmetry": 0.38, "Vzz_axis": "at right angles to c", "isotope": "14N", "quadrupole_coupling_size_MHz": 0.397, "highest_NQR_line_MHz": 0.336}, "Te": {"Vzz_1e21_V_per_m2": -3.23, "asymmetry": 0.33}}}, "ground_state": {"method": "r²SCAN", "program": "dft", "energy_above_hull_meV_per_atom": 0, "magnetic_order": "ferromagnetic"}, "notes_on_the_results": {"notes": ["In 10²¹ V/m², Vzz comes out as +38.8 (asymmetry 0.01) at Pu. That isn't given as a value, since the f shell may be partly filled, and this calculation can't be relied on for which of its orbitals are filled.", "By Löwdin's projections, N's p orbital along the axis of Vzz holds 1.31 electrons, and the two across it 1.29 each on average. These counts move charge from anions to cations, so they compare only between sites with like neighbours, and to about 0.03 electron. In our tests an imbalance of under 0.2 electron followed the gradient poorly.", "At Te, a coarser mesh of k-points may change the gradient by up to a quarter, or by 0.04 × 10²¹ V/m² where it is small.", "The remaining notes are on the crystal's structure and ground state.", "Spin–orbit coupling takes the ground state's density of states at the Fermi level from 0.36 to 0.26 per eV per atom."]}, "run_times": {"this_property": ["r²SCAN single point with electric field gradients, 2 runs (5 atoms, spin-polarised): 2.2 min (1,944 k-points) and 4.4 min (3,969 k-points) on 16 vCPUs.", "r²SCAN single point (5 atoms, 972 k-points, spin-polarised): 6.5 min on 4 vCPUs (Intel Xeon).", "Together these used 2.2 vCPU-hours."]}}